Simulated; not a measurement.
{"formula": "NaGdTe4", "space_group": "P4/nbm", "property": "Bader charges", "method": {"name": "r²SCAN+rVV10, with Bader's analysis of the density", "program": "our DFT code", "known_error": "In our tests on over 100 crystals, our DFT code's and VASP's mean charges of an element differed by 0.01 e in the median, and by about 0.3 e at most, in perchlorates, where our DFT code's match a calculation with all the electrons."}, "notes": ["A Bader charge is not an oxidation state: in a salt it's usually smaller, and in an alloy it also counts how the atoms share the space.", "Our own script averages the atoms' charges, and gives any maximum of the density on a bond between two like atoms of a non-metal or metalloid to those atoms.", "The values leave out spin–orbit coupling.", "The remaining notes are on the crystal's structure and ground state.", "r²SCAN+rVV10 can choose the wrong magnetic order, or give one to a crystal that really has none."], "caution": "The crystal's structure or ground state is in some doubt; see the notes after the results.", "values": {"mean_charges_e": {"Na": 0.86, "Gd": 1.7, "Te": -0.64}, "mean_basin_volumes_Å3": {"Na": 10.1, "Gd": 18.5, "Te": 38.9}}, "structure": {"origin_choice": 2, "cell": {"a": 6.806, "c": 7.957}, "sites": [["Na", "2a", 0.25, 0.25, 0], ["Gd", "2b", 0.25, 0.25, 0.5], ["Te", "8m", 0.1049, 0.8951, 0.2639]], "relaxed_in": "r²SCAN+rVV10", "starting_structure": "a calculated one, made by putting other elements into a structure from the Materials Project or the Crystallography Open Database and relaxing it with the learned potential PET-OMat"}, "ground_state": {"method": "r²SCAN+rVV10", "program": "our DFT code", "energy_above_hull_meV_per_atom": 17, "magnetic_order": "antiferromagnetic"}, "notes_on_the_results": {"notes": ["The remaining notes are on the crystal's structure and ground state.", "In r²SCAN+rVV10, a gap as narrow as this crystal's is often half the real one, or less."]}, "run_times": {"this_property": ["Our DFT code, r²SCAN+rVV10 single point with Bader charges (24 atoms, 48 k-points, spin-polarised): 92 s on 16 vCPUs (Intel Xeon)."]}}